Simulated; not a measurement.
{"formula": "TmOs2Si2", "space_group": "I4/mmm", "property": "electric field gradients and quadrupole couplings", "method": {"name": "r²SCAN", "program": "our DFT code", "known_error": "These runs use's own PAW data, which differ from the ground state's."}, "notes": ["The gradients are for atoms at rest. Vzz is the tensor's principal value of largest size. A coupling is the size of eQVzz/h, for the isotope's tabulated quadrupole moment Q (Stone, IAEA, INDC(NDS)-0833, 2021).", "Spin–orbit coupling is left out, which can move the gradients at and beside Os. In our tests it moved some heavy elements' by next to nothing, and Bi's in Bi₂Se₃ by over half.", "We haven't compared a gradient at Os with measurement, so the known error doesn't cover it.", "In our tests on five metals of lanthanides with 4f in the core, each relaxed in both codes, our DFT code's and VASP's gradients at atoms other than the lanthanide and Pt differed by up to a quarter, and small ones and their asymmetries by more.", "Any hyperfine field from the 4f moments of Tm is left out.", "The remaining notes are on the crystal's structure and ground state.", "Tm is calculated as trivalent, with its 4f electrons held in the core, so their moment and levels are left out. Its PAW file is pslibrary's, regenerated with an added f projector that was set by agreement with VASP.", "The ground state's values with spin–orbit coupling are our DFT code's without it, plus the changes that VASP finds in r²SCAN, since our DFT code can't add it with our PAW files that hold 4f electrons in the core."], "caution": "Some of these results are doubtful; see the notes after them.", "values": {"sites": {"Tm": {"Vzz_1e21_V_per_m2": null}, "Os": {"Vzz_1e21_V_per_m2": 18.1, "asymmetry": 0.0, "Vzz_axis": "along c", "isotope": "189Os", "quadrupole_coupling_size_MHz": 376, "highest_NQR_line_MHz": 188}, "Si": {"Vzz_1e21_V_per_m2": 1.37, "asymmetry": 0.0}}}, "structure": {"cell": {"a": 4.149, "c": 9.508}, "sites": [["Tm", "2a", 0, 0, 0], ["Os", "4d", 0, 0.5, 0.25], ["Si", "4e", 0, 0, 0.372]], "relaxed_in": "r²SCAN", "starting_structure": "a calculated one from the Materials Project"}, "ground_state": {"method": "r²SCAN", "program": "our DFT code", "energy_above_hull_meV_per_atom": 0, "magnetic_order_without_4f_moments": "none"}, "notes_on_the_results": {"notes": ["In 10²¹ V/m², Vzz comes out as −21.1 (asymmetry 0.00) at Tm. That isn't given as a value, since the 4f electrons are frozen as a round shell, which leaves out their own gradient.", "By Löwdin's projections in our DFT code, Os's d orbitals hold 7.28 electrons, and dxy + dx²−y² − (dxz + dyz)/2 − dz² is −0.18, with z along the axis of Vzz. These counts move charge from anions to cations, so they compare only between sites with like neighbours, and to about 0.03 electron. A positive imbalance makes Vzz more positive, but uneven p orbitals, which aren't counted, often outweigh it.", "At Si, a coarser mesh of k-points may change the gradient by up to a quarter, or by 0.04 × 10²¹ V/m² where it is small."]}, "run_times": {"this_property": ["Our DFT code, r²SCAN single point with electric field gradients (5 atoms, 4,800 k-points): 51 s on 4 vCPUs (Intel Xeon).", "Our DFT code, r²SCAN single point with electric field gradients on a coarser k-mesh as a check (5 atoms, 2,304 k-points): 16 s on 4 vCPUs (Intel Xeon).", "Our DFT code, r²SCAN single point (5 atoms, 1,152 k-points): 10 s on 4 vCPUs (AMD EPYC).", "Together these used 5.1 vCPU-minutes."]}}